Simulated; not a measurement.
{"formula": "BaSrCa4", "space_group": "F-43m", "property": "Bader charges", "method": {"name": "r²SCAN, with Bader's analysis of the density", "program": "our DFT code", "known_error": "In our tests on over 100 crystals, our DFT code's and VASP's mean charges of an element differed by 0.01 e in the median, and by about 0.3 e at most, in perchlorates, where our DFT code's match a calculation with all the electrons."}, "notes": ["A Bader charge is not an oxidation state: in a salt it's usually smaller, and in an alloy it also counts how the atoms share the space.", "Our own script averages the atoms' charges, and gives any maximum of the density on a bond between two like atoms of a non-metal or metalloid to those atoms."], "caution": "Some of these results are doubtful; see the notes after them.", "values": {"mean_charges_e": null}, "structure": {"cell": {"a": 10.719}, "sites": [["Ba", "4a", 0, 0, 0], ["Sr", "4c", 0.25, 0.25, 0.25], ["Ca", "16e", 0.6247, 0.6247, 0.6247]], "relaxed_in": "r²SCAN", "starting_structure": "a calculated one from the Alexandria database"}, "ground_state": {"method": "r²SCAN", "program": "our DFT code", "energy_above_hull_meV_per_atom": 0, "magnetic_order": "ferrimagnetic"}, "notes_on_the_results": {"notes": ["A run for this analysis departs from the ground state's: the energy differs by over 25 meV per atom. So one of the two isn't converged, or they are in different states. For that reason its figures, which follow, don't count as the crystal's values.", "Bader charges, in e, as each element's mean: Ba +0.86, Sr +1.05 and Ca −0.01.", "The density has maxima away from the nuclei, whose 1.88 electrons per formula unit belong to no atom.", "The atoms' regions have mean volumes, in Å³, of: Ba 44.4, Sr 34.4 and Ca 48.0. They leave out 12% of the cell, where the density is under 0.001 electrons per bohr³ or belongs to no atom.", "The remaining notes are on the crystal's structure and ground state.", "DFT often gives a metal weak moments that the real one lacks, so this one's may not be real."]}, "run_times": {"this_property": ["Our DFT code, r²SCAN single point with Bader charges, 2 runs (6 atoms, 7×7×7 k-mesh, spin-polarised): 56 to 67 s each on 4 vCPUs (AMD EPYC)."]}}